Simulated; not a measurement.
{"formula": "UTeSe", "space_group": "Pnma", "property": "a calculation that gave no result", "of": {"calculation": "a slab", "settings": {"faces": 3, "most_electrons": 2100, "hybrid_electrons": 1200, "states": true, "thickness": 12, "hybrid": false}, "face": "(0 0 1)"}, "method": {"name": "a slab, for the crystal as relaxed in r²SCAN+rVV10", "program": "dft"}, "notes": ["The remaining notes are on the crystal's structure and ground state.", "A partly filled 5f shell has several states in r²SCAN, and a calculation can end in one that is up to 0.1 eV per atom above the lowest, with another gap and another ranking of the magnetic orders. In our tests, r²SCAN's volumes for metals with moments on uranium ran from 4% too small to 7% too large.", "DFT can miss strong correlation in the 5f bands of uranium, so the real states at the Fermi level may be quite different.", "r²SCAN+rVV10 can give a metal moments that are too large, or that the real one lacks, and can choose the wrong order."], "caution": "Some of these results are doubtful; see the notes after them.", "structure": {"cell": {"a": 7.878, "b": 4.335, "c": 9.234}, "sites": [["U", "4c", 0.2222, 0.25, 0.129], ["Te", "4c", 0.4684, 0.25, 0.8399], ["Se", "4c", 0.3562, 0.25, 0.4307]], "relaxed_in": "r²SCAN+rVV10", "starting_structure": "a calculated one from the Materials Project"}, "ground_state": {"method": "r²SCAN+rVV10", "program": "dft", "energy_above_hull_meV_per_atom": 0, "magnetic_order": "antiferromagnetic", "kind_of_order_is_decided_in_this_method": false}, "notes_on_the_results": {"notes": ["Those differ slightly, which adds to the error of any difference between the runs, and can by itself fail a check.", "The slab of (0 0 1) gave no values. A run needed more time or memory than it was given.", "The remaining notes are on the crystal's structure and ground state.", "Learned potentials relaxed some other structures of this formula and put them higher, and DFT didn't calculate them, so one may still be lower.", "The ground state's moments on uranium are the spins alone, without the orbital moments that spin–orbit coupling brings. The real moments on uranium, and their order, may be quite different, and in many such metals they vanish.", "The magnetic order is undecided, since the lowest states are too close to rank with confidence.", "In its magnetic order, a distortion strains the crystal by up to 0.3% and shifts atoms by up to 0.02 Å, which is averaged out in the structure that is given."]}, "run_times": {"this_calculation": ["The learned potential PET-OMat, first guess at the structure, which DFT may not use (24 atoms): 9 s on 4 vCPUs (AMD EPYC).", "The learned potential PET-OMat, screening and relaxations of candidate slabs, 4 runs (at most 96 atoms): from 30 s (1 face) to 5.1 min (12 faces) on 16 vCPUs, summing to 8.9 min.", "r²SCAN+rVV10 relaxation in a fixed cell (24 atoms, 27 k-points, spin-polarised, cell with vacuum, 5 steps): 31 min on 16 vCPUs (AMD EPYC).", "r²SCAN+rVV10 relaxation in a fixed cell, 2 runs (48 atoms, spin-polarised, cell with vacuum): 2.6 h (18 k-points, 7 steps) and 4.4 h (27 k-points, 6 steps) on 32 vCPUs.", "r²SCAN+rVV10 single point, 2 runs (spin-polarised, cell with vacuum): 24 min (48 atoms, 39 k-points) and 33 min (24 atoms, 65 k-points) on 32 vCPUs.", "r²SCAN+rVV10 single point, 2 runs (24 atoms, spin-polarised): 3.1 min (351 k-points) and 3.1 min (390 k-points) on 16 vCPUs (AMD EPYC).", "r²SCAN+rVV10 relaxation in a fixed cell, with its SCF unconverged, 3 runs (48 atoms, spin-polarised, cell with vacuum): from 24 min (18 k-points) to 2.5 h (27 k-points, 4 steps) on 16 vCPUs (AMD EPYC), summing to 3.3 h.", "r²SCAN+rVV10 relaxation in a fixed cell, unfinished (48 atoms, 18 k-points, spin-polarised, cell with vacuum): 5.0 h on 32 vCPUs (AMD EPYC).", "r²SCAN+rVV10 single point, with its SCF unconverged, 2 runs (48 atoms, 52 k-points, spin-polarised, cell with vacuum): 40 to 92 min each on 32 vCPUs (AMD EPYC).", "r²SCAN+rVV10 single point, out of memory (48 atoms, 52 k-points, spin-polarised, cell with vacuum): 5 s on 32 vCPUs (AMD EPYC).", "Together these used 552 vCPU-hours."]}}